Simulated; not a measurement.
{"formula": "Ca4Bi2O9", "space_group": "P-3c1", "property": "Bader charges", "method": {"name": "r²SCAN, with Bader's analysis of the density", "program": "our DFT code", "known_error": "In our tests on over 100 crystals, our DFT code's and VASP's mean charges of an element differed by 0.01 e in the median, and by about 0.3 e at most, in perchlorates, where our DFT code's match a calculation with all the electrons."}, "notes": ["A Bader charge is not an oxidation state: in a salt it's usually smaller, and in an alloy it also counts how the atoms share the space.", "Our own script averages the atoms' charges, and gives any maximum of the density on a bond between two like atoms of a non-metal or metalloid to those atoms.", "The values leave out spin–orbit coupling.", "The remaining notes are on the crystal's structure and ground state.", "The gap in r²SCAN is typically 20 to 30% too narrow, by our tests."], "structure": {"cell": {"a": 5.753, "c": 15.122}, "sites": [["Ca", "4d", "1/3", "2/3", 0.0227], ["Ca", "4d", "1/3", "2/3", 0.3075], ["Bi", "4c", 0, 0, 0.1451], ["O", "6f", 0.2689, 0, 0.25], ["O", "12g", 0.0387, 0.3432, 0.9125]], "relaxed_in": "r²SCAN", "starting_structure": "a calculated one from the Alexandria database"}, "values": {"mean_charges_e": {"Ca": 1.6, "Bi": 2.52, "O": -1.27}, "mean_basin_volumes_Å3": {"Ca": 12.0, "Bi": 13.6, "O": 15.7}}, "ground_state": {"method": "r²SCAN", "program": "our DFT code", "energy_above_hull_meV_per_atom": 7, "magnetic_order": "none"}, "notes_on_the_results": {"notes": ["The remaining notes are on the crystal's structure and ground state.", "The crystal lies 7 meV per atom above another structure of this formula, one built by analogy with a form of Ca₄Nb₂O₉, in space group P2_1/c."]}, "run_times": {"this_property": ["Our DFT code, r²SCAN single point with Bader charges (30 atoms, 144 k-points): 12 s on 16 vCPUs (AMD EPYC)."]}}